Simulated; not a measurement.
{"formula": "Ca2SnTe3", "space_group": "P-3m1", "property": "band gap", "method": {"name": "HSE06, without phonons or spin–orbit coupling, but for the values that name the coupling", "program": "dft", "known_error": "In our tests on 150 semiconductors to which it gave 1 to 4 eV, HSE06 missed the measured gap by 0.3 eV on average, and was up to about 1 eV too narrow in ionic ones."}, "notes": ["The change that spin–orbit coupling makes to the gap is from HSE06 made self-consistent with it.", "In our tests on 16 gaps under 4 eV, HSE06 with the coupling was 0.2 eV narrower than measured on average, and it can be 1 eV narrower in an ionic crystal."], "values": {"band_gap_eV": 1.76, "gap_type": "direct", "valence_top_at": "A", "conduction_bottom_at": "A", "least_direct_gap_eV": 1.76, "band_gap_with_spin_orbit_eV": 1.56, "least_direct_gap_with_spin_orbit_eV": 1.56}, "structure": {"cell": {"a": 4.49, "c": 11.07}, "sites": [["Ca", "2d", "1/3", "2/3", 0.335], ["Sn", "1a", 0, 0, 0], ["Te", "1b", 0, 0, 0.5], ["Te", "2d", "1/3", "2/3", 0.8316]], "relaxed_in": "r²SCAN+rVV10", "starting_structure": "a calculated one from the Open Quantum Materials Database"}, "ground_state": {"method": "r²SCAN+rVV10", "program": "dft", "energy_above_hull_meV_per_atom": 35, "band_gap_eV": 1.52, "band_gap_with_spin_orbit_eV": 1.35, "magnetic_order": "none"}, "notes_on_the_results": {"notes": ["The remaining notes are on the crystal's structure and ground state.", "Another structure of this formula, one from Alexandria in space group Immm, lies 7 meV per atom below the crystal."]}, "run_times": {"this_property": ["HSE06 single point with band energies, 2 runs (6 atoms): 10 s (36 k-points, bands at 1 k-point) and 17 s (50 k-points, bands at 3 k-points) on 16 vCPUs (AMD EPYC).", "HSE06+SOC single point with band energies (6 atoms, 36 k-points, bands at 1 k-point): 53 s on 16 vCPUs (AMD EPYC).", "Together these used 21 vCPU-minutes."]}}